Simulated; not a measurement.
{"formula": "Bi3NbO7", "space_group": "P-1", "property": "Seebeck coefficient against doping and temperature", "of": {"carriers": "holes"}, "method": {"name": "Boltzmann equation at a constant relaxation time, on HSE06's bands with spin–orbit coupling, as our own script fitted them to its levels and r²SCAN's", "program": "The DFT code and BoltzTraP2 26.3.1", "known_error": "In our only tests with gaps over 1 eV in r²SCAN, on three oxides and TiCoSb, whose gaps reach 2.2 eV, it fell short of all 14 measured coefficients, typically by a third."}, "notes": ["BoltzTraP2 interpolated the bands from 397 k-points that symmetry leaves distinct, and misses further points near the edges by about 2 meV.", "Each mass is that of one parabolic band with as many holes and the same conductivity or Seebeck coefficient.", "The values without an axis are for grains of all orientations side by side. In so low a symmetry the axes are the conductivity's principal ones, which are found anew at each doping and temperature.", "While one sign of carrier conducts, the coefficient depends on how the relaxation time changes with energy, and not on its length. The second set of values has scattering in proportion to the density of states, which in doped crystals missed measurements by more, nearly always falling short, and sometimes had the wrong sign.", "The highest power factor is sought among the dopings of 10¹⁷ to 10²¹ per cm³ that give the coefficient the carriers' own sign, and leave the Fermi level within 0.5 eV of the gap.", "Doping only moves the Fermi level in the static crystal's bands, which is crude at 10²¹ per cm³. Phonon drag and polarons are left out, and whether the crystal can be so doped or so heated isn't calculated.", "The remaining notes are on the crystal's structure and ground state.", "With spin–orbit coupling a gap in r²SCAN is usually too narrow, so it needn't be nearer the real one than the gap without."], "structure": {"cell": {"a": 6.657, "b": 6.966, "c": 7.64, "alpha": 73.15, "beta": 88.9, "gamma": 75.6}, "sites": [["Bi", "2i", 0.2599, 0.4884, 0.3805], ["Bi", "2i", 0.2657, 0.5389, 0.8719], ["Bi", "2i", 0.4841, 0.0148, 0.7569], ["Nb", "1a", 0, 0, 0], ["Nb", "1b", 0, 0, 0.5], ["O", "2i", 0.0924, 0.9295, 0.7684], ["O", "2i", 0.1036, 0.6978, 0.1264], ["O", "2i", 0.0972, 0.697, 0.5278], ["O", "2i", 0.2752, 0.0392, 0.4337], ["O", "2i", 0.2753, 0.0501, 0.0331], ["O", "2i", 0.4736, 0.3819, 0.689], ["O", "2i", 0.4725, 0.3343, 0.1292]], "relaxed_in": "r²SCAN", "starting_structure": "a guess, made by putting other elements into another crystal's structure, and relaxing or resizing it with learned potentials"}, "values": {"net_doping_per_cm3": [1e+18, 1e+19, 1e+20, 1e+21], "seebeck_coefficient_microvolt_per_K": {"300 K": [590, 395, 216, 69], "600 K": [690, 492, 296, 112], "900 K": [731, 533, 335, 142]}, "seebeck_coefficient_with_scattering_by_density_of_states_microvolt_per_K": {"300 K": [472, 278, 117, 28], "600 K": [603, 406, 217, 64], "900 K": [668, 470, 274, 98]}, "seebeck_coefficient_by_axis_microvolt_per_K": {"best conducting": {"300 K": [596, 401, 221, 65], "600 K": [689, 491, 295, 106], "900 K": [727, 528, 331, 135]}, "second": {"300 K": [580, 384, 208, 77], "600 K": [692, 494, 300, 122], "900 K": [738, 540, 343, 152]}, "third": {"300 K": [580, 385, 205, 75], "600 K": [687, 489, 295, 123], "900 K": [738, 540, 343, 155]}}, "conductivity_over_relaxation_time_1e18_per_ohm_m_s": {"300 K": [0.027, 0.26, 2.5, 20], "600 K": [0.021, 0.2, 2.0, 16], "900 K": [0.016, 0.16, 1.5, 13]}, "conductivity_over_relaxation_time_by_axis_1e18_per_ohm_m_s": {"best conducting": {"300 K": [0.05, 0.49, 4.9, 39], "600 K": [0.039, 0.39, 3.8, 31], "900 K": [0.03, 0.3, 2.9, 24]}, "second": {"300 K": [0.018, 0.18, 1.7, 13], "600 K": [0.013, 0.13, 1.3, 11], "900 K": [0.011, 0.11, 1.0, 8.9]}, "third": {"300 K": [0.012, 0.12, 1.1, 7.6], "600 K": [0.0087, 0.087, 0.84, 6.7], "900 K": [0.0068, 0.068, 0.67, 5.7]}}, "fermi_level_below_the_valence_band_top_eV": {"300 K": [-0.1, -0.04, 0.03, 0.14], "600 K": [-0.28, -0.16, -0.04, 0.12], "900 K": [-0.48, -0.3, -0.12, 0.08]}, "conductivity_mass_in_electron_masses": {"300 K": [1.1, 1.1, 1.1, 1.4], "600 K": [1.4, 1.4, 1.4, 1.8], "900 K": [1.8, 1.8, 1.8, 2.2]}, "seebeck_mass_in_electron_masses": {"300 K": [2.1, 2.2, 2.4, 2.4], "600 K": [2.3, 2.3, 2.3, 2.1], "900 K": [2.1, 2.1, 2.1, 1.9]}, "highest_power_factor_over_relaxation_time_1e10_W_per_m_K2_s": {"300 K": 14, "600 K": 25, "900 K": 28}, "doping_at_that_power_factor_per_cm3": {"300 K": 3e+20, "600 K": 4e+20, "900 K": 6e+20}, "seebeck_coefficient_at_that_power_factor_microvolt_per_K": {"300 K": 141, "600 K": 178, "900 K": 186}, "gap_of_these_bands_eV": 3.23}, "ground_state": {"method": "r²SCAN", "program": "dft", "energy_above_hull_meV_per_atom": 0, "magnetic_order": "none"}, "notes_on_the_results": {"notes": ["The bands are r²SCAN's, corrected by a fit to HSE06's own levels at 37 k-points. Near the edges the fit misses a point that is left out of it by about 4 meV, on average.", "The bands have a gap of 3.23 eV, against a gap of 2.52 eV in r²SCAN with spin–orbit coupling.", "Within 0.3 eV of their top, the valence bands have maxima at the zone-boundary point k = (0.5, 0.5, 0) (one valley), at the zone-boundary point k = (0, 0.5, 0) (one valley, 0.04 eV lower) and at Γ (one valley, 0.05 eV lower). Here k is in the reciprocal axes of the conventional cell. Valleys with a barrier of under 15 meV between them count as one.", "The remaining notes are on the crystal's structure and ground state.", "Without spin–orbit coupling, a wide gap in r²SCAN of an oxide of Bi is typically within about 10% of the measured edge of absorption."]}, "run_times": {"this_property": ["r²SCAN+SOC single point with band energies, 9 runs (22 atoms, 36 k-points): from 25 s (bands at 7 k-points) to 79 s (bands at 75 k-points) on 16 vCPUs (AMD EPYC), summing to 7.3 min.", "Gaussian-process model of a hybrid's correction to the bands, 3 runs: 2 to 3 s each on 4 vCPUs (AMD EPYC), summing to 7 s.", "HSE06+SOC single point with band energies, 3 runs (22 atoms, 12 k-points, light settings): from 73 s (bands at 9 k-points) to 97 s (bands at 12 k-points) on 32 vCPUs (AMD EPYC), summing to 4.2 min.", "BoltzTraP2, band interpolation and Boltzmann transport (22 atoms, 12 bands, 397 irreducible k-points): 8 s on 4 vCPUs (AMD EPYC).", "BoltzTraP2, band interpolation and search for valleys (22 atoms, 12 bands, 397 irreducible k-points): 5 s on 4 vCPUs (AMD EPYC).", "Together these used 4.2 vCPU-hours."]}}